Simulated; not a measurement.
{"formula": "K3Sc3TiS8", "space_group": "R-3m", "property": "effective masses", "method": {"name": "r²SCAN without spin–orbit coupling or phonons, as the bare bands' conductivity masses, averaged over each edge's carriers at 300 K", "program": "The DFT code and BoltzTraP2 26.3.1", "known_error": "In our tests against HSE06 with spin–orbit coupling, r²SCAN's mean masses were 8% off for the electrons of 12 semiconductors and 13% off for the holes of nine, which were mostly too light."}, "notes": ["A carrier's mass is the harmonic mean over directions.", "The distance to the next band is the least at one k-point, among the states within 0.1 eV of the edge.", "The remaining notes are on the crystal's structure and ground state.", "The gap in r²SCAN is typically 20 to 30% too narrow, by our tests."], "structure": {"cell": {"a": 7.452, "c": 22.243}, "sites": [["K", "9d", 0.5, 0, 0.5], ["Sc", "9e", 0.5, 0, 0], ["Ti", "3a", 0, 0, 0], ["S", "6c", 0, 0, 0.2693], ["S", "18h", 0.1597, 0.8403, 0.0619]], "relaxed_in": "r²SCAN", "starting_structure": "a calculated one from the Alexandria database"}, "values": {"electron_mass_mₑ": 1.9, "electron_masses_by_direction_mₑ": {"in the ab plane": 1.4, "along c": 4.4}, "electron_density_of_states_mass_mₑ": 1.9, "effective_density_of_conduction_states_at_300_K_per_cm3": 6.5e+19, "conduction_bottom_at": "Γ", "distance_to_the_next_conduction_band_eV": 0.05, "hole_mass_mₑ": 0.68, "hole_masses_by_direction_mₑ": {"in the ab plane": 0.46, "along c": 13}, "hole_density_of_states_mass_mₑ": 1.8, "effective_density_of_valence_states_at_300_K_per_cm3": 6.1e+19, "valence_top_at": "Γ", "distance_to_the_next_valence_band_eV": 0.0}, "ground_state": {"method": "r²SCAN", "program": "dft", "energy_above_hull_meV_per_atom": 4, "magnetic_order": "none"}, "notes_on_the_results": {"notes": ["Two bands meet at the valence top, to within 5 meV."]}, "run_times": {"this_property": ["r²SCAN single point with band energies (15 atoms, 25 k-points, bands at 28 k-points): 10 s on 4 vCPUs (Intel Xeon).", "r²SCAN single point with band energies, 5 runs (15 atoms, 25 k-points): from 9 s (bands at 75 k-points) to 24 s (bands at 178 k-points) on 16 vCPUs, summing to 82 s.", "BoltzTraP2, band interpolation and Boltzmann transport (15 atoms, 5 bands, 413 irreducible k-points): 10 s on 4 vCPUs (Intel Xeon).", "Together these used 23 vCPU-minutes."]}}